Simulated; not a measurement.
{"formula": "EuSn2I6", "space_group": "R-3m", "property": "Bader charges", "method": {"name": "r²SCAN+rVV10, with Bader's analysis of the density", "program": "our DFT code", "known_error": "In our tests on over 100 crystals, our DFT code's and VASP's mean charges of an element differed by 0.01 e in the median, and by about 0.3 e at most, in perchlorates, where our DFT code's match a calculation with all the electrons."}, "notes": ["Sites are numbered by element in the order of the structure's list, and are given only where an element's atoms differ by 0.05 e or more.", "A Bader charge is not an oxidation state: in a salt it's usually smaller, and in an alloy it also counts how the atoms share the space.", "Our own script averages the atoms' charges, and gives any maximum of the density on a bond between two like atoms of a non-metal or metalloid to those atoms.", "The values leave out spin–orbit coupling.", "The remaining notes are on the crystal's structure and ground state.", "r²SCAN can make the volume of a compound of divalent Eu 5% too small.", "r²SCAN puts europium's filled 4f states too high, so the real gap may be much wider than r²SCAN's.", "The ground state's two gaps alone don't show whether spin–orbit coupling has inverted the bands.", "With spin–orbit coupling a gap in r²SCAN+rVV10 is usually too narrow, unless the bands are inverted, so it needn't be nearer the real one than the gap without.", "r²SCAN+rVV10 can choose the wrong magnetic order, or give one to a crystal that really has none."], "caution": "The crystal's structure or ground state is in some doubt; see the notes after the results.", "values": {"mean_charges_e": {"Eu": 1.45, "Sn": 0.97, "I": -0.57}, "charges_of_unlike_sites_e": {"I1": -0.49, "I2": -0.48, "I3": -0.73}, "mean_basin_volumes_Å3": {"Eu": 21.7, "Sn": 25.4, "I": 49.9}}, "structure": {"cell": {"a": 4.53, "c": 63.237}, "sites": [["Eu", "3a", 0, 0, 0], ["Sn", "6c", 0, 0, 0.445], ["I", "6c", 0, 0, 0.0827], ["I", "6c", 0, 0, 0.1927], ["I", "6c", 0, 0, 0.3037]], "relaxed_in": "r²SCAN+rVV10", "starting_structure": "a calculated one, made by putting other elements into a structure from the Materials Project or the Crystallography Open Database and relaxing it with the learned potential PET-OMat"}, "ground_state": {"method": "r²SCAN+rVV10", "program": "our DFT code", "energy_above_hull_meV_per_atom": 6, "magnetic_order": "ferromagnetic", "kind_of_order_is_decided_in_this_method": false}, "notes_on_the_results": {"notes": ["The remaining notes are on the crystal's structure and ground state.", "The magnetic order is undecided, since the lowest states are too close to rank with confidence."]}, "run_times": {"this_property": ["Our DFT code, r²SCAN+rVV10 single point with Bader charges (9 atoms, 128 k-points, spin-polarised): 24 s on 16 vCPUs (AMD EPYC)."]}}